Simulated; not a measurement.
{"conductor": "WSi2 (C11b)", "space_group": "I4/mmm (139)", "shape": "a free-standing (110) film", "atoms_in_the_bare_cut's_repeat": "W5Si10", "cover_on_the_upper_face": "H", "nominal_thickness_nm_at_r²SCAN's_lattice": 1.14, "series": ["The (110) films of WSi2 (C11b), with H on the upper face", "Covers on the 1.14 nm (110) film of WSi2 (C11b)"], "about": "The ballistic conductance counts the channels that are open along the current, with the atoms at rest. It's the most that this perfect periodic structure could pass, with ideal contacts, and isn't a resistivity: a real line conducts far less once it's longer than a mean free path, and roughness can scatter its surface's states most.", "method": "Plane-wave PAW DFT in VASP, in r²SCAN, PBEsol, RPBE and PBEsol+SOC, at 450 eV, with the datasets H, Si and W_sv, about 13 Å of vacuum and no dipole correction. The structure is r²SCAN's, and in PBEsol and RPBE it's scaled evenly to that method's own bulk volume, without being relaxed again. PBEsol+SOC adds spin–orbit coupling to PBEsol's converged potential, without further self-consistency. The self-consistent run, which gives the work function, has a Gaussian smearing of 0.06 eV, and k-points that span 60 Å or more. In its fixed potential we took the bands and their slopes at 208 k-points in r²SCAN. Our own script then continued each level linearly across its cell of that mesh, found the chemical potential at 300 K, and averaged the number of open channels over the electrons' energies. The bulk's values are calculated likewise, along the same direction. The nominal thickness is that of a layer that holds the conductor's atoms at the bulk's mean volume for an atom. The adsorption energy is over the bare film and half of a molecule of H2, at 0 K and with no zero-point energy, so a negative one binds. 1 fΩ m² is 10⁻¹⁵ Ω m², and one quantum is 77.5 µS.", "structure_found_by": "It's a flat cut through the crystal. It keeps r²SCAN's bulk lattice along its plane, in the shortest repeat. PBEsol relaxed all its atoms, both as cut and from a shaken start with no symmetry. The shaken one ended no lower, to within 6 meV, so r²SCAN then relaxed the other. Longer repeats and other packings weren't searched, so it needn't be the lowest form, and a real film might reconstruct or break up. One H atom in each repeat was then set on the upper face at 6 places in turn, and the whole film was shaken and relaxed in PBEsol. Those ended up to 0.00 eV apart, and r²SCAN relaxed the lowest, in any symmetry that it nearly had and that cost it no energy. Other coverages, other orders and starts beneath the face weren't tried. The cover has one atom in each repeat of the bare film, or 5.6 per nm². It's perfectly ordered, so it changes the bands but scatters nothing. Its atoms lie 4.5 Å apart, in rows that are 3.9 Å apart and run at 0° to [1-1-1] and 60° to [1-10]. r²SCAN's relaxation has 0.1 eV of smearing, and k-points that span 40 Å or more. With those it also tried a start with parallel moments and one with mixed signs. No moment of 0.1 μB stayed that lowers the cell by 3 meV, so the final runs start with no spin.", "tests": "Our sums gave free electrons' exact conductance within 1% in one, two and three dimensions, but they can miscount at a node or a small gap, usually upwards, unless the mesh there is very fine. Several metals' bulk conductances are within about 1% of those that a second code, our DFT code, gave by another method, and CoSi's and CuAl2's within 3%. A finer mesh moved most tested bulks' by at most about 1%. In seven films, of Cu, Ru, Mo, NiAl, MoP, CoSi and NbAs, a cutoff of 600 eV, 5 Å more vacuum, denser k-points or a finer mesh for the bands moved r²SCAN's conductance by at most 1.1%, its excess energy by 0.4% and its work function by 0.03 eV (0.7%). ", "lab_check": "The conductance hasn't been checked against measurements. The work functions missed our check, on 24 clean faces of ten elements, in films of 1.5 nm or more, against Derry, Kern and Worth's recommended values (as arXiv:1902.07811 quotes them). On average r²SCAN's were 0.28 eV (5.9%) off, PBEsol's 0.20 eV (4.2%) and RPBE's 0.41 eV (8.7%), mostly too low, where our mark was 5%. Their changes between faces were 38 to 43% off, against a mark of 35%, though about 89% had the right sign.", "results": {"r²SCAN": {"ballistic_conductance_along": {"[1-1-1]": {"in_quanta_of_2e2_over_h_per_nm_of_width": 5.76, "per_area_of_the_cross_section_per_fOhm_m2": 0.393, "the_bulk's_per_fOhm_m2": 0.152, "over_the_bulk's": 2.58, "over_the_bare_film's": 0.976, "quanta_with_the_chemical_potential_shifted_by_eV": {"-0.2": 8.52, "-0.1": 7.25, "+0.1": 5.68, "+0.2": 5.32}, "conductivity_over_the_bulk's_if_all_states_had_one_lifetime": 1.43}, "[1-10]": {"in_quanta_of_2e2_over_h_per_nm_of_width": 5.24, "per_area_of_the_cross_section_per_fOhm_m2": 0.358, "the_bulk's_per_fOhm_m2": 0.131, "over_the_bulk's": 2.73, "over_the_bare_film's": 0.853, "quanta_with_the_chemical_potential_shifted_by_eV": {"-0.2": 7.18, "-0.1": 5.84, "+0.1": 6.16, "+0.2": 6.15}, "conductivity_over_the_bulk's_if_all_states_had_one_lifetime": 1.5}}, "density_of_states_at_the_chemical_potential_per_eV_and_atom_of_the_conductor": 0.338, "the_bulk's_density_of_states": 0.0638, "mean_of_the_two_faces'_work_functions_eV": 4.72, "adsorption_energy_eV_per_atom": -0.53}, "PBEsol": {"lengths_scaled_by": 0.9988, "ballistic_conductance_along": {"[1-1-1]": {"in_quanta_of_2e2_over_h_per_nm_of_width": 6.62, "per_area_of_the_cross_section_per_fOhm_m2": 0.452, "the_bulk's_per_fOhm_m2": 0.168, "over_the_bulk's": 2.69, "over_the_bare_film's": 1.0, "quanta_with_the_chemical_potential_shifted_by_eV": {"-0.2": 8.84, "-0.1": 8.17, "+0.1": 6.3, "+0.2": 5.97}, "conductivity_over_the_bulk's_if_all_states_had_one_lifetime": 1.44}, "[1-10]": {"in_quanta_of_2e2_over_h_per_nm_of_width": 6.48, "per_area_of_the_cross_section_per_fOhm_m2": 0.442, "the_bulk's_per_fOhm_m2": 0.138, "over_the_bulk's": 3.22, "over_the_bare_film's": 0.934, "quanta_with_the_chemical_potential_shifted_by_eV": {"-0.2": 7.43, "-0.1": 6.62, "+0.1": 6.94, "+0.2": 6.75}, "conductivity_over_the_bulk's_if_all_states_had_one_lifetime": 1.79}}, "density_of_states_at_the_chemical_potential_per_eV_and_atom_of_the_conductor": 0.421, "the_bulk's_density_of_states": 0.073, "mean_of_the_two_faces'_work_functions_eV": 4.79, "adsorption_energy_eV_per_atom": -0.63}, "RPBE": {"lengths_scaled_by": 1.0097, "ballistic_conductance_along": {"[1-1-1]": {"in_quanta_of_2e2_over_h_per_nm_of_width": 6.35, "per_area_of_the_cross_section_per_fOhm_m2": 0.429, "the_bulk's_per_fOhm_m2": 0.159, "over_the_bulk's": 2.69, "over_the_bare_film's": 1.01, "quanta_with_the_chemical_potential_shifted_by_eV": {"-0.2": 8.6, "-0.1": 7.99, "+0.1": 6.07, "+0.2": 5.88}, "conductivity_over_the_bulk's_if_all_states_had_one_lifetime": 1.4}, "[1-10]": {"in_quanta_of_2e2_over_h_per_nm_of_width": 5.86, "per_area_of_the_cross_section_per_fOhm_m2": 0.396, "the_bulk's_per_fOhm_m2": 0.133, "over_the_bulk's": 2.98, "over_the_bare_film's": 0.906, "quanta_with_the_chemical_potential_shifted_by_eV": {"-0.2": 7.3, "-0.1": 6.55, "+0.1": 6.33, "+0.2": 6.07}, "conductivity_over_the_bulk's_if_all_states_had_one_lifetime": 1.57}}, "density_of_states_at_the_chemical_potential_per_eV_and_atom_of_the_conductor": 0.45, "the_bulk's_density_of_states": 0.0739, "mean_of_the_two_faces'_work_functions_eV": 4.64, "adsorption_energy_eV_per_atom": -0.39}, "PBEsol+SOC": {"lengths_scaled_by": 0.9988, "ballistic_conductance_along": {"[1-1-1]": {"in_quanta_of_2e2_over_h_per_nm_of_width": 6.02, "per_area_of_the_cross_section_per_fOhm_m2": 0.411, "the_bulk's_per_fOhm_m2": 0.164, "over_the_bulk's": 2.51, "over_the_bare_film's": 1.02, "quanta_with_the_chemical_potential_shifted_by_eV": {"-0.2": 8.35, "-0.1": 7.69, "+0.1": 5.78, "+0.2": 5.35}, "conductivity_over_the_bulk's_if_all_states_had_one_lifetime": 1.3}, "[1-10]": {"in_quanta_of_2e2_over_h_per_nm_of_width": 5.88, "per_area_of_the_cross_section_per_fOhm_m2": 0.402, "the_bulk's_per_fOhm_m2": 0.132, "over_the_bulk's": 3.04, "over_the_bare_film's": 0.94, "quanta_with_the_chemical_potential_shifted_by_eV": {"-0.2": 7.29, "-0.1": 6.5, "+0.1": 6.35, "+0.2": 6.01}, "conductivity_over_the_bulk's_if_all_states_had_one_lifetime": 1.63}}, "density_of_states_at_the_chemical_potential_per_eV_and_atom_of_the_conductor": 0.395, "the_bulk's_density_of_states": 0.073}}, "agreement_on_the_conductance_per_area": {"[1-1-1]": {"range_across_methods_as_percent_of_their_mean": 14, "it_is": "above the bulk's in every method"}, "[1-10]": {"range_across_methods_as_percent_of_their_mean": 21, "it_is": "above the bulk's in every method"}}, "inside_the_film": {"about": "In r²SCAN. The shares of the conductance along [1-1-1] weigh each state by its projections on the atoms' spheres, which favour d orbitals.", "layers": 5, "spacings_of_the_top_layers_in_the_bulk_and_here_A": [[2.273, 2.276], [2.273, 2.281], [2.273, 2.273]], "the_cover": {"atoms_per_nm2": 5.6, "height_over_the_conductor's_highest_atom_A": 1.65, "bonds_within_1.25_times_its_shortest_A": {"W": [1.74]}, "percent_of_the_conductance": 0.3}, "percent_of_the_conductance_by_layer_from_the_top": [["WSi2", 36.6], ["WSi2", 10.2], ["WSi2", 9.8], ["WSi2", 11.3], ["WSi2", 31.8]]}, "structure_in_r²SCAN": {"repeat_A": [[4.5148, 0.0, 0.0], [2.227, 3.9273, 0.0]], "currents'_directions": {"[1-1-1]": [1.0, 0.0, 0.0], "[1-10]": [0.503, -0.864, 0.0]}, "atoms_A": [["Si", 4.605, 2.691, 7.449], ["Si", 2.427, 1.422, 7.449], ["W", 0.145, 0.093, 7.6], ["Si", 1.264, 0.745, 9.736], ["Si", 5.767, 3.368, 9.736], ["W", 3.516, 2.056, 9.767], ["Si", 4.641, 2.712, 12.027], ["Si", 2.391, 1.401, 12.027], ["W", 0.145, 0.093, 12.003], ["Si", 1.269, 0.748, 14.322], ["Si", 5.762, 3.365, 14.322], ["W", 3.516, 2.056, 14.257], ["Si", 4.602, 2.689, 16.606], ["Si", 2.43, 1.424, 16.606], ["W", 0.145, 0.093, 16.516], ["H", 0.145, 0.093, 18.259]]}, "run_times": ["r²SCAN relaxation of a bulk crystal, in VASP, 2 runs (3 atoms): 59 to 133 s each on 16 vCPUs (AMD EPYC, Intel Xeon).", "r²SCAN bands of a bulk crystal, in VASP (3 atoms): 1,541 s on 32 vCPUs (Intel Xeon).", "PBEsol relaxation of a bulk crystal, in VASP, 2 runs (3 atoms): 16 to 63 s each on 16 vCPUs (AMD EPYC, Intel Xeon).", "PBEsol bands of a bulk crystal, in VASP (3 atoms): 377 s on 32 vCPUs (Intel Xeon).", "RPBE relaxation of a bulk crystal, in VASP, 2 runs (3 atoms): 25 to 100 s each on 16 vCPUs (AMD EPYC, Intel Xeon).", "RPBE bands of a bulk crystal, in VASP (3 atoms): 729 s on 32 vCPUs (AMD EPYC).", "PBEsol bands with spin–orbit coupling of a bulk crystal, in VASP (3 atoms): 2,118 s on 32 vCPUs (Intel Xeon).", "PBEsol relaxation of a film, in VASP, 9 runs (15 to 16 atoms): 179 to 2,132 s each on 16 vCPUs (AMD EPYC, Intel Xeon).", "r²SCAN relaxation of a film, in VASP, 2 runs (15 to 16 atoms): 542 to 751 s each on 16 vCPUs (AMD EPYC).", "r²SCAN single point of a film, in VASP, 5 runs (15 to 16 atoms): 421 to 1,281 s each on 16 vCPUs (AMD EPYC, Intel Xeon).", "r²SCAN bands of a film, in VASP, 2 runs (15 to 16 atoms): 1,863 to 3,255 s each on 16 vCPUs (AMD EPYC).", "r²SCAN single point of a bulk crystal, in VASP (3 atoms): 194 s on 16 vCPUs (AMD EPYC).", "PBEsol bands of a film, in VASP, 2 runs (15 to 16 atoms): 1,171 to 1,379 s each on 16 vCPUs (AMD EPYC, Intel Xeon).", "PBEsol single point of a bulk crystal, in VASP (3 atoms): 129 s on 16 vCPUs (Intel Xeon).", "RPBE bands of a film, in VASP, 2 runs (15 to 16 atoms): 717 to 1,090 s each on 16 vCPUs (AMD EPYC).", "RPBE single point of a bulk crystal, in VASP (3 atoms): 82 s on 16 vCPUs (Intel Xeon).", "PBEsol bands with spin–orbit coupling of a film, in VASP, 2 runs (15 to 16 atoms): 3,858 to 3,910 s each on 16 vCPUs (Intel Xeon).", "PBEsol relaxation of a film, in VASP, which ended unfinished, 5 runs (16 atoms): 1,574 to 2,130 s each on 16 vCPUs (AMD EPYC, Intel Xeon).", "r²SCAN relaxation of a molecule, in VASP, 2 runs (2 atoms): 26 to 31 s each on 16 vCPUs (AMD EPYC).", "r²SCAN single point of a molecule, in VASP (2 atoms): 12 s on 16 vCPUs (AMD EPYC).", "PBEsol single point of a film, in VASP (15 atoms): 166 s on 16 vCPUs (AMD EPYC).", "PBEsol relaxation of a molecule, in VASP, 2 runs (2 atoms): 6 to 11 s each on 16 vCPUs (AMD EPYC, Intel Xeon).", "PBEsol single point of a molecule, in VASP (2 atoms): 7 s on 16 vCPUs (AMD EPYC).", "RPBE single point of a film, in VASP (15 atoms): 260 s on 16 vCPUs (AMD EPYC).", "RPBE relaxation of a molecule, in VASP, 2 runs (2 atoms): 6 to 25 s each on 16 vCPUs (AMD EPYC).", "RPBE single point of a molecule, in VASP (2 atoms): 8 s on 16 vCPUs (AMD EPYC)."]}